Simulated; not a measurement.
{"subject": "a clean grain boundary", "material": "Au (fcc)", "boundary": "Σ43 (335)[1-10] symmetric tilt boundary", "method": "Plane-wave PAW DFT in our DFT code, at 0 K, without vibrations or spin–orbit coupling. The cell is a periodic bicrystal of 44 atoms, with two equivalent boundaries about 14 Å apart. r²SCAN relaxed its atoms (to 0.01 eV/Å, from a shaken start in place of the program's test for saddles) and its third vector, with the other two held at r²SCAN's bulk lattice. The boundary's energy is the bicrystal's excess over the perfect crystal, on the same k-points in the plane. The work of separation is the energy to part one boundary into two faces in the same repeat, so it has no plastic work and no larger reconstruction. The faces are as the cut leaves them, and may keep part of the boundary. r²SCAN relaxed the faces on a coarser mesh, and their energy is on the bicrystal's. The values in PBEsol and RPBE are single points on r²SCAN's structures, scaled evenly to each method's own bulk volume. The bicrystal's mesh has 160 k-points, a Gaussian smearing of 0.15 eV is extrapolated to none, and the smooth cutoff's middle is 450 eV in r²SCAN, 450 eV in PBEsol and 450 eV in RPBE. The search for lower electronic states was on for these energies.", "search": "Potentials only proposed the structures. 7,131 trials, many with annealing, varied the grains' slide and the boundary's number of atoms, in repeats of up to 3 coincidence cells. Most ran on the learned potential NEP89, and the learned potential PET-MAD ranked the best. The first two searches, which were independent, ended on the same energy. r²SCAN relaxed 6 candidates, and this is the lowest that ended soundly, or the simplest within 0.003 J/m² plus 0.7% of it. The cut is the weakest that the potential found among 26 flat and wavy ones, with the two weakest compared in r²SCAN.", "lab_check": "This sort missed its lab check, of clean boundaries in metals. The median of three of our higher-energy boundaries stood for a polycrystal. The energies were measured hot, and ours are at 0 K. Works of separation are unchecked.", "our_tests": "These are of samples from all our crystals. Of 62 boundaries searched again, about three times as long and from other seeds, 4 fell by 3 to 5% in energy and no other by over 1%. In 30, grains 1.7 times as thick changed the energy by 1.3% on average (at most 6.5%), and the excess volume by 0.03 Å (10% of its mean). Relaxing 13 again, with no symmetry and the program's own tolerances and test for saddles, left 12 within 0.5%, while one grain of the other transformed. On six, VASP's r²SCAN was within 3% of our DFT code's in the work of separation, and in the energy within 4%, or 0.003 J/m² for a twin of 0.02.", "doubts": ["Some of these results are doubtful; see the notes after them."], "geometry": {"relation": "The upper grain is the lower one turned by 180° about the boundary's normal.", "disorientation_deg": 60.8, "lower_grain's_directions": {"x": "[1-10]", "y": "[55-6]"}, "r²SCAN_lattice_constants_A": [4.124, 4.124, 4.124], "in_series": ["symmetric tilt about [1-10], at 80.6° (the tilt angle, which is 0° on (001))"]}, "boundary_energy_J_m2": {"r²SCAN": 0.295, "PBEsol": 0.399, "RPBE": 0.244}, "work_of_separation_J_m2": {"r²SCAN": 1.62, "PBEsol": 1.81, "RPBE": 0.92}, "agreement": "The methods agree on the sign of the boundary's energy, and span 53% of r²SCAN's value. The methods agree on the sign of the work of separation, and span 55% of r²SCAN's value.", "r²SCAN_plain_faces": {"about": "r²SCAN relaxed the perfect crystal's slab, 14 Å thick or more and in its smallest repeat, at the flat cut on this plane that the potential found weakest. Where the grains' planes differ, it's the mean of their two slabs. The work to those faces is the work of that cleaving less the boundary's energy.", "work_of_cleaving_the_perfect_crystal_J_m2": 1.93, "work_of_separation_to_those_faces_J_m2": 1.64}, "r²SCAN_form": {"about": "A bond joins atoms within 3.52 Å. An atom is disturbed if its nearest shells, of twelve or more atoms, lie, as a root mean square, over a tenth of the shortest bond from their places in either grain. A hole's radius is the distance from its middle to the nearest nucleus. Counts are for one boundary.", "excess_volume_A3_per_A2": 0.25, "repeat_in_coincidence_cells": 1, "repeat's_area_A2": 27.9, "the_boundary's_plane_is": "no mirror or glide plane", "disturbed_atoms_per_nm2": 35.9, "net_bonds_missing_per_nm2": 14.3, "bonds_cut_in_separation_per_nm2": 32.3, "shortest_distances_A": {"bicrystal": {"Au–Au": 2.78}, "bulk": {"Au–Au": 2.92}}, "roomiest_hole's_radius_A": {"bicrystal": 2.25, "bulk": 2.06}}, "r²SCAN_sites": {"about": "The 12 most disturbed of the boundary's unlike sites, and then the bulk's.", "columns": ["element", "height_over_the_boundary_A", "in_each_repeat", "bonds", "shortest_bond_A", "mean_bond_A", "voronoi_volume_A3", "bader_charge_e"], "rows": [["Au", -0.51, 1, 11, 2.78, 2.9, 17.8, -0.01], ["Au", 0.79, 1, 10, 2.83, 2.89, 18.8, 0.0], ["Au", -0.21, 1, 11, 2.82, 2.94, 18.9, 0.0], ["Au", -1.28, 1, 11, 2.82, 2.87, 17.5, -0.01], ["Au", 2.02, 1, 12, 2.83, 2.92, 17.5, 0.0], ["Au", 1.56, 1, 11, 2.82, 2.88, 17.8, -0.01], ["Au", -1.92, 1, 11, 2.86, 2.93, 18.8, 0.0], ["Au", 2.53, 1, 11, 2.86, 2.93, 18.8, 0.0], ["Au", -2.87, 1, 11, 2.78, 2.86, 17.0, -0.02], ["Au", -2.93, 1, 13, 2.87, 3.01, 18.5, 0.01], ["Au", -5.26, 1, 12, 2.8, 2.91, 17.2, -0.01], ["Au", -5.58, 1, 12, 2.87, 2.95, 18.1, 0.01], ["Au", "bulk", null, 12, 2.92, 2.92, 17.5, 0.0]]}, "r²SCAN_structure": {"about": "The relaxed bicrystal, in Cartesian Å. One boundary lies at z = 14.09, and the other at about 0.", "cell": [[2.916, 0.0, 0.0], [1.458, 9.562, 0.0], [0.0, 0.0, 28.171]], "atoms": ["Au 2.92 3.25 0.79", "Au 1.46 0.89 1.56", "Au 1.46 7.94 2.02", "Au 2.92 5.54 2.53", "Au 1.46 3.17 3.33", "Au 2.92 0.70 4.00", "Au 2.92 7.76 4.51", "Au 1.46 5.34 5.17", "Au 2.92 2.93 5.90", "Au 1.46 0.48 6.42", "Au 1.46 7.56 7.02", "Au 2.92 5.13 7.74", "Au 1.46 2.74 8.50", "Au 2.92 0.29 8.83", "Au 2.92 7.39 9.55", "Au 1.46 5.01 10.29", "Au 2.92 2.65 11.15", "Au 1.46 0.18 11.21", "Au 1.46 7.41 12.17", "Au 2.92 5.04 12.81", "Au 2.92 0.35 13.57", "Au 1.46 2.87 13.87", "Au 1.46 6.31 14.87", "Au 2.92 8.67 15.64", "Au 2.92 1.62 16.11", "Au 1.46 4.03 16.62", "Au 2.92 6.39 17.41", "Au 1.46 8.86 18.08", "Au 1.46 1.80 18.60", "Au 2.92 4.22 19.26", "Au 1.46 6.63 19.98", "Au 2.92 9.08 20.50", "Au 2.92 2.00 21.11", "Au 1.46 4.43 21.83", "Au 2.92 6.82 22.59", "Au 1.46 9.27 22.91", "Au 1.46 2.17 23.64", "Au 2.92 4.55 24.38", "Au 1.46 6.91 25.24", "Au 2.92 9.38 25.30", "Au 2.92 2.15 26.26", "Au 1.46 4.52 26.89", "Au 1.46 9.21 27.66", "Au 2.92 6.69 27.96"]}, "notes_on_the_results": {"doubts": ["A lower candidate was set aside, since its grains had distorted to their middles or its relaxation hadn't ended.", "With all its atoms free, the cleaved cell's thin grains or its second boundary changed, and r²SCAN's work of separation was 1.52 J/m². So the half of it around that boundary was held, which can leave the work a few per cent high.", "On the final mesh the cleaved cell has a force of 0.2 eV/Å left, counting its held atoms."]}, "run_times": ["search for the boundary's low forms, on the learned potential NEP89 (in LAMMPS) and the learned potential PET-MAD, 4 runs: 299 to 1,143 s each on 16 vCPUs (AMD EPYC, Intel Xeon).", "r²SCAN relaxation of the bulk, in our DFT code (1 atoms): 11 s on 16 vCPUs (AMD EPYC).", "r²SCAN relaxation of one form of the boundary, with single points of it and of the perfect crystal, in our DFT code, 6 runs (40 to 44 atoms): 132 to 378 s each on 16 vCPUs (AMD EPYC, AMD EPYC 9R45, Intel Xeon, Intel Xeon 6975P-C).", "r²SCAN single points of the bicrystal and the perfect crystal, in our DFT code (44 atoms): 520 s on 16 vCPUs (Intel Xeon).", "search for the weakest cut, on the learned potential PET-MAD, 2 runs (44 atoms): 45 to 54 s each on 16 vCPUs (AMD EPYC, Intel Xeon).", "r²SCAN relaxation and single point of the cleaved cell, in our DFT code, 3 runs (44 atoms): 514 to 1,026 s each on 16 vCPUs (AMD EPYC, Intel Xeon).", "PBEsol relaxation of the bulk, in our DFT code (1 atoms): 11 s on 16 vCPUs (AMD EPYC).", "PBEsol single points of the bicrystal and the perfect crystal, in our DFT code (44 atoms): 251 s on 16 vCPUs (Intel Xeon).", "PBEsol single point of the cleaved cell, in our DFT code (44 atoms): 393 s on 16 vCPUs (Intel Xeon).", "RPBE relaxation of the bulk, in our DFT code (1 atoms): 11 s on 16 vCPUs (AMD EPYC).", "RPBE single points of the bicrystal and the perfect crystal, in our DFT code (44 atoms): 246 s on 16 vCPUs (AMD EPYC).", "RPBE single point of the cleaved cell, in our DFT code (44 atoms): 367 s on 16 vCPUs (Intel Xeon).", "search for the perfect crystal's weakest flat cut, on the learned potential PET-MAD (23 atoms): 23 s on 8 vCPUs (AMD EPYC).", "r²SCAN relaxation and single point of the cleaved cell, in our DFT code (23 atoms): 1,026 s on 8 vCPUs (Intel Xeon)."]}